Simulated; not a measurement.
{"formula": "NbMnPd14", "space_group": "P4/mmm", "property": "plasma frequency and Fermi velocity", "method": {"name": "r²SCAN", "program": "The DFT code and BoltzTraP2 26.3.1", "known_error": "In our tests on 28 metals, its plasma frequencies missed the measured ones by 13% in the median and were mostly too high, most of all in the magnets Fe and FeSn, at 1.7 and 2.6 times the measured."}, "notes": ["BoltzTraP2 interpolated the bands from 10115 irreducible k-points. The sums over the Fermi surface are at 300 K, without spin–orbit coupling. The plasma frequency is Drude's, unscreened. All electrons are taken to have one mean free path λ, which isn't calculated. Correlations that make electrons heavier are left out.", "These are the figures of the magnetic order that is given, and can change much with that order.", "The remaining notes are on the crystal's structure and ground state.", "r²SCAN can give a metal moments that are too large, or that the real one lacks, and can choose the wrong order."], "caution": "The crystal's structure or ground state is in some doubt; see the notes after the results.", "values": {"plasma_frequency_eV": 3.87, "rms_fermi_velocity_1e5_m_per_s": 3.12, "resistivity_times_mean_free_path_1e-16_ohm_m2": 13.0, "lowest_plasma_frequency_eV": 3.39, "highest_plasma_frequency_eV": 4.09, "resistivity_times_mean_free_path_along_best_axis_1e-16_ohm_m2": 12.0, "resistivity_times_mean_free_path_along_worst_axis_1e-16_ohm_m2": 15.3, "spin_polarisation_of_current_percent": 4}, "structure": {"cell": {"a": 5.554, "c": 7.785}, "sites": [["Nb", "1a", 0, 0, 0], ["Mn", "1c", 0.5, 0.5, 0], ["Pd", "1b", 0, 0, 0.5], ["Pd", "1d", 0.5, 0.5, 0.5], ["Pd", "2e", 0, 0.5, 0.5], ["Pd", "2f", 0, 0.5, 0], ["Pd", "8r", 0.2486, 0.2486, 0.2443]], "relaxed_in": "r²SCAN", "starting_structure": "a calculated one from the Alexandria database"}, "ground_state": {"method": "r²SCAN", "program": "dft", "energy_above_hull_meV_per_atom": 29, "magnetic_order": "ferromagnetic", "kind_of_order_is_decided_in_this_method": false}, "notes_on_the_results": {"notes": ["The plasma frequency is 4.09 eV in the ab plane and 3.39 along c, with a root mean square of 3.87.", "The resistivity times λ is 12.0 × 10⁻¹⁶ Ω m² in the ab plane and 15.3 along c, with a harmonic mean of 13.0.", "The mean plasma frequency is 2.79 eV for the majority spin and 2.68 eV for the minority spin, which add in squares. In these sums the two spins have 0.34 and 0.54 states per eV and atom, with root-mean-square velocities of 3.61 and 2.77 × 10⁵ m/s. With one relaxation time, the current's spin polarisation is 4%, in favour of the majority spin.", "The remaining notes are on the crystal's structure and ground state.", "The magnetic order is undecided, since the lowest states are too close to rank with confidence."]}, "run_times": {"this_property": ["r²SCAN single point with band energies, 77 runs (16 atoms, 864 k-points, spin-polarised): from 38 s (bands at 193 k-points) to 5.7 min (bands at 259 k-points) on 16 vCPUs, summing to 2.3 h.", "BoltzTraP2, band interpolation and Boltzmann transport, 5 runs (16 atoms): from 5 s (33 bands, 100 irreducible k-points) to 24 s (33 bands, 1,404 irreducible k-points) on 4 vCPUs (AMD EPYC), summing to 55 s.", "BoltzTraP2, band interpolation and Boltzmann transport, 2 runs (16 atoms, 33 bands): 86 s (3,672 irreducible k-points) and 9.5 min (10,115 irreducible k-points) on 32 vCPUs.", "Together these used 43 vCPU-hours."]}}